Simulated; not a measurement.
{"formula": "BaCrAsO6", "space_group": "P312", "property": "piezoelectric response", "method": {"name": "r²SCAN+U (U = 1 eV on Cr), from the Berry phases and stresses of strained cells, the Born charges and the vibrations at Γ, at 0 K, with those charges from Berry phases, and with the electronic permittivity in HSE06, in its magnetic order and averaged over that order's domains", "program": "dft", "known_error": "In our tests of r²SCAN on three crystals like wurtzite, d₃₃ was 2 to 20% from the measured one, and a soft crystal's coefficients, or those whose electrons' and atoms' parts largely cancel, can be much further off; none of those tests was on a magnet."}, "notes": ["Perturbation theory here doesn't take r²SCAN with spin, so the electronic permittivity, on which k² and g rest in part, is HSE06's. In our tests HSE06's electronic permittivity was 5% below the measured one in MnO, and 7 to 25% below PBEsol+U's in four oxides.", "The coefficients are the independent ones of one structural domain, in Voigt's notation, with x along a and y in the plane of a and b. e is for a held strain, and d for a free crystal. Both change sign in the inverted crystal.", "The remaining notes are on the crystal's structure and ground state.", "In our tests on oxides, the gap in r²SCAN with a U missed measured ones by 0.5 eV on average, and was about as often too wide as too narrow.", "r²SCAN+U can choose the wrong magnetic order, or give one to a crystal that really has none."], "caution": "Some of these results are doubtful; see the notes after them.", "values": {"largest_longitudinal_e_C_per_m2": 0.06, "largest_longitudinal_d_pC_per_N": 0.6, "largest_shear_d_pC_per_N": 1.2, "size_of_hydrostatic_d_pC_per_N": 0.0, "largest_longitudinal_g_mV_m_per_N": 3.9, "largest_thickness_coupling_k2_percent": 0.0, "largest_shear_thickness_coupling_k2_percent": 0.0, "largest_clamped_film_e31f_C_per_m2": 0.09, "largest_harvesting_figure_GPa": 0.06, "e_C_per_m2": {"e14": 0.01, "e22": -0.06}, "d_pC_per_N": {"d14": -0.3, "d22": -0.6}, "elastic_constants_GPa": {"C11": 244, "C12": 120, "C13": 54.4, "C33": 127, "C44": 35.9, "C15": -22.2}}, "structure": {"cell": {"a": 4.968, "c": 5.719}, "sites": [["Ba", "1a", 0, 0, 0], ["Cr", "1d", "1/3", "2/3", 0.5], ["As", "1f", "2/3", "1/3", 0.5], ["O", "6l", 0.407, 0.0038, 0.6858]], "relaxed_in": "r²SCAN+U (U = 1 eV on Cr)", "starting_structure": "a calculated one from the Alexandria database"}, "ground_state": {"method": "r²SCAN+U", "program": "dft", "energy_above_hull_meV_per_atom": 120, "magnetic_order": "antiferromagnetic"}, "notes_on_the_results": {"notes": ["The longitudinal e is largest in size along the lattice's [1 −1 0], at −0.06 C/m². Of that, −0.08 comes from the electrons with the atoms held, and +0.02 from the atoms' shifts.", "A plate's most nearly longitudinal thickness vibration has a coupling k² of under 0.1%, however the plate is cut. A shear thickness vibration's k² is under 0.1% in any cut.", "In a film that its substrate holds in the plane, the transverse coefficient e₃₁,f, which is the charge on its faces for a stretch in the plane, is up to 0.09 C/m² in size, with the film's normal along the lattice's [1 −1 0]. With that normal, e₃₁,f is +0.09 C/m² for a stretch along (x, y, z) = (0.50, 0.86, 0.09), against +0.01 for one across that. Of the +0.09, +0.13 comes from the electrons with the atoms held, and −0.04 from the atoms' shifts. The harvesting figure e₃₁,f²/ε is up to 0.06 GPa, with the normal along the lattice's [1 −1 0], where the film's relative permittivity is 16.6.", "In size, the largest longitudinal d is 0.6 pC/N, along the lattice's [1 −1 0]. The largest voltage coefficient g of a plate with electrodes on its faces, which is d over the free crystal's permittivity, both along its normal, is 3.9 mV m/N, along the lattice's [1 −1 0]. The largest shear coefficient of any cut is 1.2 pC/N in size, with the field along (x, y, z) = (−0.99, 0.00, 0.14), and the shear in a plane that contains the field. The crystal isn't polar, so an equal pressure on all sides gives no polarisation.", "No total e here reaches 0.1 C/m², and two programs' values can differ by 0.02 C/m², so e and the figures that follow from it are rough.", "For comparison, the crystal was relaxed again and calculated wholly in PBEsol, with a U of 2.8 eV on Cr. Its volume there is 1.0% smaller. Its gap on the k-mesh is then 1.08 eV. That gives a largest longitudinal e of 0.05 C/m² and d of 0.6 pC/N. That relaxation, and any run in PBEsol with phonons or Berry phases, count in this record's times, but not in its values."]}, "run_times": {"this_property": ["r²SCAN+U finite-difference Γ-point phonons with their ground state (18 atoms, 96 k-points, spin-polarised): 18 min on 16 vCPUs (Intel Xeon).", "r²SCAN+U single point with Berry-phase polarisation, 37 runs (18 atoms, spin-polarised): from 27 s (7×7×7 k-mesh) to 4.0 min (8×8×8 k-mesh) on 16 vCPUs, summing to 90 min.", "HSE06 single point (18 atoms, 36 k-points, spin-polarised): 9.4 min on 16 vCPUs (Intel Xeon).", "HSE06 DFPT permittivity and Born charges with their ground state (18 atoms, 36 k-points, further k-points of its own for the field's response, spin-polarised): 6.0 min on 32 vCPUs (Intel Xeon).", "PBEsol+U single point, 4 runs (18 atoms, spin-polarised): from 13 s (24 k-points, light settings) to 20 s (36 k-points) on 4 vCPUs (AMD EPYC), summing to 63 s.", "PBEsol+U single point (18 atoms, 168 k-points, spin-polarised): 25 s on 16 vCPUs (AMD EPYC).", "PBEsol+U search for the lowest filling of the orbitals, 2 runs (18 atoms, 12 k-points, spin-polarised, light settings): 8 to 36 s each on 4 vCPUs (AMD EPYC).", "PBEsol+U relaxation (18 atoms, 36 k-points, spin-polarised, 6 steps): 16 s on 16 vCPUs (AMD EPYC).", "PBEsol+U single point with band energies, 3 runs (18 atoms, 168 k-points, spin-polarised): from 23 s (bands at 27 k-points) to 46 s (bands at 106 k-points) on 16 vCPUs (AMD EPYC), summing to 94 s.", "PBEsol+U DFPT Γ-point phonons, permittivity and Born charges with their ground state (18 atoms, 96 k-points, further k-points of its own for the field's response, spin-polarised): 3.3 min on 16 vCPUs (Intel Xeon).", "PBEsol+U single point with Berry-phase polarisation, 9 runs (18 atoms, 175 k-points, spin-polarised): 8 to 36 s each on 16 vCPUs, summing to 3.4 min.", "Together these used 37 vCPU-hours."]}}